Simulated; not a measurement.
{"material": "amorphous SiO₂/largely crystalline HfO₂ with an oxide layer of 75% Ag and 25% C", "family": "dipole layers between amorphous silica and largely crystalline hafnia", "design": {"dopant": "C", "codopant": "Ag", "share": 75}, "added_cations_1e14_per_cm2": {"Ag": 5.44, "C": 1.81}, "method": "Learned potentials made this structure. NEP89 quenched the two films, and PET-MAD relaxed them, and then, with every mass set to 25 u, melted the middle of the stack at 5000 K, held it at 3200 K for 4.5 ps, cooled it to 1400 K in 9 ps and then to 100 K, and relaxed it. r²SCAN at 500 eV (PAW, Γ point, dipole correction) then relaxed it for up to 12 steps, towards 0.12 eV/Å. Atoms tagged 0 stayed where the potentials put them, and those tagged 2 moved as one body. The undoped stacks' and crystalline oxides' values were calculated beforehand in the DFT code, with the same PAW files. A threshold shift is the vacuum step of a blank, which is the same stack with a layer of HfO₂, less this stack's. In trials with C alone, no chain of bonds joined the silica to the hafnia in 12 of 16 cells. The shift of such a cell is that of two separate faces with the oxide between them, and not of a bonded gate stack. About half of the carbon was free CO₂.", "check_against_measurements": "This method missed its check: for six elements, differences between mean shifts were 0.32 V off, where 0.25 was allowed and predicting no change gives 0.44. That supports a large change's direction, and not its size. The other quantities are unchecked. No measured shift was compared for Ag. No measured shift was compared for C.", "limits": "There is no silicon channel, gate metal or fixed charge, and the layer was put at the interface by hand. The potentials have no explicit long-range electrostatics. PET-MAD's energies favour large dipoles more than r²SCAN's do, so it probably exaggerates differences between layers. The slab's free faces can set its gap. The melt's height is fixed by an assumed volume for each oxide, which the added thickness mostly repeats.", "note": "This is one small glass. Its step scatters from glass to glass by 0.6 to 1.2 V, depending on the layer, so only the mean of many is a prediction. A state's shares are as the DFT code divides it among the atoms, and another division would give other shares.", "zero_of_the_shifts": "The blank only adds HfO₂ to HfO₂, which should shift nothing, yet its vacuum step lies 0.26 ± 0.05 V from that of the stack with no layer, for an unknown cause. So the zero of these shifts is unsure by about that much, and those from the blank were mostly more negative than the measured ones.", "threshold_shift_of_all_cells_V": {"mean": -0.906, "standard_error": 0.093, "cells": 125, "mean_from_the_stack_with_no_layer": -0.631}, "r2SCAN": {"vacuum_step_hafnia_less_silica_eV": -1.328, "slab_gap_eV": 2.722, "highest_filled_state_shares": {"Si": 0.02, "O": 0.48, "Hf": 0.0, "C": 0.0, "Ag": 0.5}, "lowest_empty_state_shares": {"Si": 0.01, "O": 0.43, "Hf": 0.09, "C": 0.02, "Ag": 0.45}, "threshold_shift_V": -0.215, "largest_force_left_eV_per_angstrom": 0.109, "dopants": {"Ag": {"effective_coordination_number": 3.19, "oxygen_bond_angstrom": 2.285, "share_of_its_oxygens_on_Si": 0.24, "share_of_its_oxygens_on_Hf": 0.65}, "C": {"effective_coordination_number": 2.95, "oxygen_bond_angstrom": 1.285, "share_of_its_oxygens_on_Si": 0.0, "share_of_its_oxygens_on_Hf": 0.67}}, "Si_O_Si_bridges": 47, "oxygens_on_one_Si": 2, "O_O_bonds": 0}, "structure_from_the_learned_potentials": {"cell_angstrom": [10.5, 10.5, 29.0], "elements": "Si O Si Si Si O O O O Si O O Si O O O O O Si O O Si O O Si Si O Si O Si O O O O Si O O Si O Si O O O Si Si O Si Si Si O Si O O O Si O O O O O O O O Si O O O O O Si O O Hf O Hf O O O O O O Hf O O O Hf Hf O Hf O O Hf Hf Hf O O Hf O Hf O O Hf Hf Hf O Hf O O O Hf O O Hf Hf Hf O O O O O O Hf O O Hf O O O O O O O O O O Hf O O Hf Hf O O O O C Ag O Ag O O Ag O C O Ag Ag O O Ag", "tags": "000010011100010000011100110110011101101110000110110000111001101111001000221212122212212122222111211121122122221122122121122111222221111112111111111111111111111", "positions_angstrom": [[8.664, 9.329, 6.297], [10.185, 8.838, 6.236], [7.684, 6.596, 6.15], [7.259, 2.282, 8.576], [7.742, 8.696, 11.718], [2.057, 10.131, 6.218], [5.978, 1.662, 7.783], [2.642, 5.361, 11.181], [4.301, 7.061, 12.144], [2.784, 2.368, 9.133], [9.453, 3.037, 5.304], [3.985, 9.291, 7.694], [4.941, 5.082, 6.324], [10.048, 10.259, 9.627], [10.035, 4.465, 7.553], [1.264, 8.725, 8.282], [8.048, 9.364, 7.817], [1.68, 3.224, 8.35], [7.469, 8.053, 8.617], [0.96, 8.643, 12.88], [3.576, 7.274, 9.555], [2.056, 9.734, 12.312], [6.226, 5.941, 5.807], [8.746, 0.332, 5.687], [5.265, 4.338, 9.227], [3.905, 6.294, 10.797], [8.416, 2.32, 7.461], [9.065, 0.651, 10.572], [4.158, 3.165, 9.391], [5.539, 1.998, 6.237], [4.389, 0.881, 5.966], [0.363, 6.053, 12.387], [0.117, 7.846, 10.51], [7.878, 1.415, 9.793], [3.386, 0.126, 7.008], [2.163, 1.952, 10.558], [0.427, 4.822, 10.015], [2.026, 5.938, 6.171], [8.283, 10.23, 11.665], [4.769, 8.296, 13.02], [6.755, 3.702, 9.159], [6.88, 1.986, 5.314], [7.811, 8.13, 5.549], [4.512, 8.522, 8.995], [0.859, 4.606, 8.467], [10.057, 1.679, 11.336], [1.091, 1.98, 11.752], [1.22, 8.806, 6.661], [1.124, 4.937, 11.484], [5.164, 5.326, 10.484], [9.922, 4.499, 5.924], [8.8, 5.603, 5.528], [1.813, 5.718, 7.772], [5.887, 7.891, 8.476], [10.443, 7.594, 12.11], [1.085, 3.515, 12.31], [4.895, 3.53, 14.601], [4.932, 5.23, 7.927], [3.539, 5.602, 5.705], [1.924, 9.676, 10.695], [1.614, 0.773, 12.77], [0.9, 5.006, 5.407], [4.828, 9.477, 10.226], [0.725, 9.135, 9.729], [7.752, 8.099, 10.215], [6.334, 8.735, 12.598], [4.967, 3.49, 6.013], [1.839, 7.519, 5.918], [8.889, 7.85, 12.532], [8.409, 1.913, 5.89], [7.998, 6.759, 7.765], [3.024, 1.074, 8.251], [6.301, 5.331, 22.171], [7.412, 3.581, 21.88], [4.776, 0.228, 19.492], [10.134, 0.079, 21.683], [0.668, 3.577, 17.945], [7.743, 1.832, 23.694], [2.978, 5.472, 16.209], [4.934, 1.829, 23.646], [10.133, 3.574, 21.678], [3.636, 0.078, 23.269], [5.618, 7.452, 17.62], [2.164, 0.078, 21.877], [7.414, 0.083, 21.881], [1.901, 8.645, 18.347], [1.049, 1.828, 22.16], [5.528, 5.363, 19.947], [1.051, 8.828, 22.162], [2.492, 8.829, 23.692], [2.491, 1.831, 23.685], [8.888, 3.578, 23.267], [1.05, 5.327, 22.16], [9.974, 3.605, 19.592], [7.056, 1.506, 15.831], [8.68, 2.149, 19.205], [6.301, 8.833, 22.169], [8.66, 8.289, 19.064], [9.976, 6.897, 19.596], [0.632, 6.97, 17.865], [4.885, 0.081, 21.686], [4.798, 7.237, 19.594], [1.822, 5.268, 17.886], [8.888, 0.081, 23.269], [7.745, 5.33, 23.696], [2.033, 1.888, 18.433], [10.186, 1.829, 23.639], [4.935, 5.33, 23.645], [2.163, 7.078, 21.878], [6.298, 1.832, 22.17], [3.482, 1.779, 19.964], [1.297, 0.038, 17.884], [3.637, 7.078, 23.27], [3.634, 3.578, 23.269], [4.165, 2.732, 16.392], [10.131, 7.077, 21.679], [4.934, 8.828, 23.642], [8.152, 9.173, 16.284], [2.492, 5.328, 23.691], [5.735, 3.367, 17.736], [3.178, 6.742, 18.507], [8.89, 7.079, 23.27], [7.744, 8.835, 23.696], [4.059, 1.119, 17.678], [7.173, 1.993, 17.985], [0.976, 5.304, 19.972], [4.883, 7.079, 21.686], [10.186, 5.327, 23.635], [4.883, 3.579, 21.687], [2.164, 3.58, 21.874], [10.186, 8.824, 23.638], [2.764, 8.531, 16.44], [0.835, 8.558, 20.031], [8.875, 5.262, 19.408], [0.834, 2.005, 20.034], [7.192, 8.769, 17.897], [6.083, 1.934, 19.944], [7.413, 7.082, 21.886], [4.759, 3.482, 19.606], [4.054, 7.128, 16.254], [6.045, 8.812, 19.985], [3.578, 9.101, 19.368], [4.542, 1.382, 14.745], [3.237, 3.755, 18.302], [4.886, 2.389, 13.951], [6.927, 10.027, 14.573], [6.452, 0.108, 18.158], [9.431, 10.484, 19.54], [5.174, 2.294, 12.752], [4.859, 7.835, 14.569], [0.423, 2.158, 15.276], [2.256, 2.324, 16.257], [8.21, 2.086, 15.614], [8.908, 1.846, 14.601], [5.052, 0.736, 11.296], [2.586, 0.022, 15.363], [3.546, 9.431, 12.926], [8.596, 2.832, 16.601], [10.004, 10.068, 16.761]]}, "structure_after_r2SCAN": {"cell_angstrom": [10.5, 10.5, 29.0], "elements": "Si O Si Si Si O O O O Si O O Si O O O O O Si O O Si O O Si Si O Si O Si O O O O Si O O Si O Si O O O Si Si O Si Si Si O Si O O O Si O O O O O O O O Si O O O O O Si O O Hf O Hf O O O O O O Hf O O O Hf Hf O Hf O O Hf Hf Hf O O Hf O Hf O O Hf Hf Hf O Hf O O O Hf O O Hf Hf Hf O O O O O O Hf O O Hf O O O O O O O O O O Hf O O Hf Hf O O O O C Ag O Ag O O Ag O C O Ag Ag O O Ag", "tags": "000010011100010000011100110110011101101110000110110000111001101111001000221212122212212122222111211121122122221122122121122111222221111112111111111111111111111", "positions_angstrom": [[8.664, 9.329, 6.297], [10.185, 8.838, 6.236], [7.684, 6.596, 6.15], [7.259, 2.282, 8.576], [7.831, 8.726, 11.681], [2.057, 10.131, 6.218], [5.978, 1.662, 7.783], [2.668, 5.384, 11.187], [4.317, 7.159, 12.085], [2.802, 2.382, 9.119], [9.453, 3.037, 5.304], [3.985, 9.291, 7.694], [4.941, 5.082, 6.324], [10.054, 10.294, 9.558], [10.035, 4.465, 7.553], [1.264, 8.725, 8.282], [8.048, 9.364, 7.817], [1.68, 3.224, 8.35], [7.469, 8.053, 8.617], [1.026, 8.661, 12.85], [3.572, 7.282, 9.538], [2.06, 9.794, 12.26], [6.226, 5.941, 5.807], [8.746, 0.332, 5.687], [5.279, 4.351, 9.23], [3.923, 6.316, 10.788], [8.416, 2.32, 7.461], [9.103, 0.693, 10.52], [4.177, 3.172, 9.369], [5.539, 1.998, 6.237], [4.389, 0.881, 5.966], [0.394, 6.081, 12.391], [0.13, 7.881, 10.508], [7.858, 1.404, 9.789], [3.386, 0.126, 7.008], [2.214, 1.993, 10.563], [0.444, 4.842, 10.016], [2.026, 5.938, 6.171], [8.417, 10.25, 11.655], [4.822, 8.466, 12.828], [6.767, 3.708, 9.153], [6.88, 1.986, 5.314], [7.811, 8.13, 5.549], [4.512, 8.522, 8.995], [0.859, 4.606, 8.467], [10.082, 1.767, 11.226], [1.101, 2.028, 11.712], [1.22, 8.806, 6.661], [1.148, 4.971, 11.478], [5.183, 5.353, 10.476], [9.922, 4.499, 5.924], [8.8, 5.603, 5.528], [1.813, 5.718, 7.772], [5.887, 7.891, 8.476], [10.486, 7.622, 12.108], [1.103, 3.549, 12.306], [4.685, 4.193, 14.037], [4.932, 5.23, 7.927], [3.539, 5.602, 5.705], [1.907, 9.742, 10.65], [1.557, 0.807, 12.729], [0.9, 5.006, 5.407], [4.823, 9.495, 10.225], [0.718, 9.164, 9.708], [7.816, 8.112, 10.191], [6.39, 8.852, 12.436], [4.967, 3.49, 6.013], [1.839, 7.519, 5.918], [8.934, 7.871, 12.534], [8.409, 1.913, 5.89], [7.998, 6.759, 7.765], [3.024, 1.074, 8.251], [6.088, 6.021, 21.722], [7.2, 4.271, 21.432], [4.555, 0.936, 19.036], [9.921, 0.769, 21.234], [0.382, 4.28, 17.497], [7.531, 2.522, 23.246], [3.003, 5.814, 15.883], [4.722, 2.518, 23.198], [9.92, 4.264, 21.23], [3.424, 0.768, 22.821], [5.494, 8.078, 17.252], [1.952, 0.768, 21.429], [7.202, 0.773, 21.432], [1.729, 9.29, 17.877], [0.837, 2.518, 21.711], [5.339, 6.034, 19.53], [0.838, 9.518, 21.714], [2.28, 9.519, 23.244], [2.279, 2.521, 23.237], [8.676, 4.268, 22.819], [0.838, 6.017, 21.712], [9.707, 4.274, 19.14], [6.797, 2.155, 15.329], [8.41, 2.87, 18.636], [6.089, 9.522, 21.72], [8.474, 9.013, 18.61], [9.766, 7.613, 19.144], [0.436, 7.633, 17.416], [4.672, 0.771, 21.238], [4.632, 7.927, 19.167], [1.568, 5.904, 17.543], [8.676, 0.771, 22.821], [7.533, 6.02, 23.248], [1.843, 2.56, 18.025], [9.974, 2.519, 23.19], [4.723, 6.02, 23.196], [1.95, 7.768, 21.43], [6.086, 2.522, 21.721], [3.253, 2.424, 19.606], [1.156, 0.682, 17.408], [3.425, 7.768, 22.822], [3.422, 4.268, 22.821], [3.835, 3.704, 15.912], [9.919, 7.767, 21.23], [4.722, 9.518, 23.194], [7.97, 9.881, 15.831], [2.279, 6.018, 23.242], [5.464, 4.133, 17.257], [3.015, 7.362, 18.078], [8.678, 7.769, 22.822], [7.532, 9.525, 23.247], [3.859, 1.964, 17.302], [6.862, 2.702, 17.447], [0.779, 5.993, 19.521], [4.671, 7.769, 21.237], [9.974, 6.017, 23.187], [4.671, 4.269, 21.238], [1.951, 4.27, 21.425], [9.974, 9.514, 23.19], [2.63, 9.009, 15.99], [0.67, 9.226, 19.568], [8.672, 5.973, 18.991], [0.577, 2.684, 19.586], [6.998, 9.477, 17.435], [5.876, 2.624, 19.473], [7.2, 7.772, 21.437], [4.543, 4.159, 19.176], [3.935, 7.599, 15.977], [5.866, 9.508, 19.553], [3.412, 9.767, 18.869], [4.19, 2.124, 14.452], [2.926, 4.451, 18.06], [4.688, 2.964, 13.57], [6.959, 10.777, 13.93], [6.207, 0.789, 17.666], [9.172, 11.226, 19.077], [5.118, 2.648, 12.448], [4.942, 8.111, 14.391], [0.179, 2.818, 14.918], [1.996, 3.045, 15.91], [7.947, 2.75, 15.125], [8.698, 2.419, 14.17], [5.038, 0.85, 11.227], [2.522, 0.63, 15.137], [3.589, 9.586, 12.768], [8.266, 3.589, 16.055], [9.826, 10.76, 16.309]]}, "run_times": ["melt and quench of 2 cells with the learned potential PET-MAD, 64 runs (159 atoms): 2,135 to 7,452 s each on 4 vCPUs (AMD EPYC, Intel Xeon).", "r²SCAN relaxation, 126 runs (159 atoms): 114 to 886 s each on 16 vCPUs (AMD EPYC, Intel Xeon).", "HSE06 single point, 4 runs (159 atoms): 567 to 666 s each on 16 vCPUs (AMD EPYC, Intel Xeon)."]}